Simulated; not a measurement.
{"formula": "Hf6AuBi2", "space_group": "P-62m", "property": "relaxed structure and formation energy", "method": {"name": "r²SCAN", "program": "dft", "known_error": "On compounds other than oxides and halides in our tests, it missed measured formation enthalpies by 0.06 eV per atom and volumes by 1.6% on average. Its competing phases and elements may have used any of our builds. Put on one zero, their energies agreed within 0.13 meV per atom in nine of ten, but about one magnetic run in fifty ended in another state."}, "notes": ["A learned potential took the relaxation's first steps, and DFT finished it. No distortion of lower symmetry was looked for, except any that an order of spins or orbitals brings, so the crystal may be unstable against one.", "The values with spin–orbit coupling rest on a further run, with no atom moved. All the others leave it out.", "The hull is built from a list of measured and predicted phases of these elements, in the same method. Most of those were relaxed by a learned potential and then loosely by DFT, which in a few left the potential's cell as it was.", "In our tests the cohesive energies of 22 transition metals missed by 0.4 eV per atom on average, and a compound carries its elements' errors in proportion.", "Without spin–orbit coupling, which lowers free atoms of Tl, Pb, Bi and Po, the cohesive energy is too high.", "The states at the Fermi level are averaged over about 0.1 eV.", "A label such as Hf1 counts that element's sites, in the structure's order.", "The formation energy is relative to hcp Hf, fcc Au and rhombohedral Bi.", "Our list of phases has no other structure of this formula, so none was compared."], "structure": {"cell": {"a": 7.816, "c": 3.783}, "sites": [["Hf", "3f", 0.3981, 0, 0], ["Hf", "3g", 0.751, 0, 0.5], ["Au", "1a", 0, 0, 0], ["Bi", "2d", "1/3", "2/3", 0.5]], "relaxed_in": "r²SCAN", "before_relaxation": {"source": "a calculated one from the Open Quantum Materials Database", "space_group": "P-62m", "cell": {"a": 7.844, "c": 3.775}, "sites": [["Hf", "3f", 0.3972, 0, 0], ["Hf", "3g", 0.75, 0, 0.5], ["Au", "1a", 0, 0, 0], ["Bi", "2d", "1/3", "2/3", 0.5]]}}, "values": {"formation_energy_eV_per_atom": -0.273, "energy_above_hull_meV_per_atom": 22, "cohesive_energy_eV_per_atom": 5.4, "band_gap_eV": 0.0, "states_at_fermi_level_per_eV_per_atom": 0.56, "unenhanced_sommerfeld_coefficient_mJ_per_K2_per_mol_of_atoms": 1.31, "density_g_per_cm3": 13.99, "volume_Å3_per_atom": 22.23, "magnetic_order": "none", "formation_energy_with_spin_orbit_eV_per_atom": -0.272, "band_gap_with_spin_orbit_eV": 0.0, "states_at_fermi_level_with_spin_orbit_per_eV_per_atom": 0.55, "dimensions_of_bonding": 3, "is_polar": false, "nearest_neighbours_Å": {"Hf–Au": 2.71, "Hf–Bi": 2.99}, "neighbours": {"Hf1": "4 Bi at 3.05 Å, 1 Au at 3.11 Å and 8 Hf (4 at 3.32, 2 at 3.34 and 2 at 3.78 Å)", "Hf2": "2 Au at 2.71 Å (88° apart), 2 Bi at 2.99 Å and 10 Hf (8 at 3.32 to 3.37 and 2 at 3.78 Å)", "Au": "9 Hf (6 at 2.71 and 3 at 3.11 Å)", "Bi": "9 Hf (3 at 2.99 and 6 at 3.05 Å)"}, "shortest_distances_of_other_pairs_Å": {"Au–Au": 3.78, "Bi–Bi": 3.78}, "lowest_mixture_of_other_formulas": [{"formula": "Hf2Bi", "space_group": "C2/m", "share_of_atoms": 0.667, "formation_energy_eV_per_atom": -0.212, "structure_is_from": "the Materials Project"}, {"formula": "Hf2Au", "space_group": "I4/mmm", "share_of_atoms": 0.333, "formation_energy_eV_per_atom": -0.461, "structure_is_from": "the Materials Project"}], "energy_above_that_mixture_meV_per_atom": 22}, "notes_on_the_results": {"notes": ["No lower state came from starting with parallel or opposed spins."]}, "run_times": {"relaxation_and_ground_state": ["The learned potential PET-MAD, first guess at the structure, which DFT may not use (9 atoms): 12 s on 4 vCPUs (AMD EPYC).", "r²SCAN single point, 11 runs (9 atoms): from 14 s (225 k-points, light settings) to 67 s (225 k-points, spin-polarised, light settings) on 4 vCPUs (Intel Xeon), summing to 6.6 min.", "r²SCAN single point, 2 runs (18 atoms, spin-polarised, light settings): 53 s (5×5×5 k-mesh) and 96 s (162 k-points) on 16 vCPUs (Intel Xeon).", "r²SCAN relaxation (9 atoms, 250 k-points, 5 steps): 37 s on 4 vCPUs (Intel Xeon).", "r²SCAN single point with band energies (9 atoms, 275 k-points, bands at 128 k-points): 26 s on 16 vCPUs (Intel Xeon).", "r²SCAN single point with density of states (9 atoms, 128 k-points, 1,024-point k-mesh for the density of states): 32 s on 4 vCPUs (Intel Xeon).", "r²SCAN+SOC single point with density of states (9 atoms, 128 k-points, 1,024-point k-mesh for the density of states): 33 s on 16 vCPUs (Intel Xeon).", "Together these used 87 vCPU-minutes."]}}